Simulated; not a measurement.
{"formula": "Na3IrO4", "space_group": "Cmmm", "property": "electric field gradients and quadrupole couplings", "method": {"name": "r²SCAN", "program": "dft", "known_error": "These runs use the DFT code's usual PAW data, as the ground state did."}, "notes": ["The gradients are for atoms at rest. Vzz is the tensor's principal value of largest size. A coupling is the size of eQVzz/h, for the isotope's tabulated quadrupole moment Q (Stone, IAEA, INDC(NDS)-0833, 2021). A site's number counts its element's sites in the structure's order.", "Spin–orbit coupling is left out, which can move the gradients at and beside Ir. In our tests it moved some heavy elements' by next to nothing, and Bi's in Bi₂Se₃ by over half.", "The gradients are those of the magnetic state, whose order, uneven filling of the orbitals or slight distortion can give a site a gradient or an asymmetry that the structure's symmetry forbids. Where it makes a site's atoms differ, the largest is given. An NQR line leaves out the hyperfine field of that order, which would split it.", "The gradient at Ir depends on how its open d shell is filled, which spin–orbit coupling, left out here, can change. In our tests on four salts of Fe with nearly degenerate d orbitals, the splittings were mostly 1.6 to 3 times too large.", "The remaining notes are on the crystal's structure and ground state.", "The magnetic orders were compared without spin–orbit coupling, which is strong on Ir, and can change which is lowest.", "r²SCAN can choose the wrong magnetic order, or give one to a crystal that really has none."], "caution": "Some of these results are doubtful; see the notes after them.", "values": {"sites": {"Na1": {"Vzz_1e21_V_per_m2": -0.55, "asymmetry": 0.75, "isotope": "23Na", "quadrupole_coupling_size_MHz": 1.38, "highest_NQR_line_MHz": 0.753}, "Na2": {"Vzz_1e21_V_per_m2": 1.19, "asymmetry": 1.0, "isotope": "23Na", "quadrupole_coupling_size_MHz": 2.99, "highest_NQR_line_MHz": 1.73}, "Ir": {"Vzz_1e21_V_per_m2": -17.5, "asymmetry": 0.4, "Vzz_axis": "along b (towards a neighbouring O)", "isotope": "191Ir", "quadrupole_coupling_size_MHz": 345, "highest_NQR_line_MHz": 177}, "O1": {"Vzz_1e21_V_per_m2": -11.2, "asymmetry": 0.61, "isotope": "17O", "quadrupole_coupling_size_MHz": 6.93, "highest_NQR_line_MHz": 1.96}, "O2": {"Vzz_1e21_V_per_m2": 5.62, "asymmetry": 0.32, "isotope": "17O", "quadrupole_coupling_size_MHz": 3.48, "highest_NQR_line_MHz": 1.02}}}, "structure": {"cell": {"a": 6.399, "b": 9.073, "c": 3.183}, "sites": [["Na", "2a", 0, 0, 0], ["Na", "4f", 0.25, 0.25, 0.5], ["Ir", "2b", 0.5, 0, 0], ["O", "4h", 0.2958, 0, 0.5], ["O", "4i", 0, 0.2903, 0]], "relaxed_in": "r²SCAN", "starting_structure": "a calculated one, made by putting other elements into a structure from the Materials Project or the Crystallography Open Database and relaxing it with the learned potential PET-OMat"}, "ground_state": {"method": "r²SCAN", "program": "dft", "energy_above_hull_meV_per_atom": 18, "magnetic_order": "antiferromagnetic"}, "notes_on_the_results": {"notes": ["By Löwdin's projections in the DFT code, Ir's d orbitals hold 6.84 electrons, and dxy + dx²−y² − (dxz + dyz)/2 − dz² is +0.38, with z along the axis of Vzz. These counts move charge from anions to cations, so they compare only between sites with like neighbours, and to about 0.03 electron. A positive imbalance makes Vzz more positive, but uneven p orbitals, which aren't counted, often outweigh it.", "The gradient at Ir is less sure than the known error says.", "Where the asymmetry is near 1, Vzz's sign and axis say little.", "The remaining notes are on the crystal's structure and ground state.", "The crystal lies 18 meV per atom above another structure of this formula, one from our own calculations in space group C2/m.", "Without a U, the gap in r²SCAN of a compound with moments on an open d shell can be several times too narrow.", "By the formula's charges, its Ir has four 5d electrons, and in an octahedron spin–orbit coupling usually leaves such an ion with no moment (J = 0). So the real crystal may well have no moments on Ir, and no order of them. In our tests K₂OsBr₆ and Ba₂YIrO₆ kept their moments even with the coupling, though both are really non-magnetic (Warzanowski et al., doi:10.1103/PhysRevB.108.125120, 2023; and Hammerath et al., arXiv:1707.06027, 2017)."]}, "run_times": {"this_property": ["r²SCAN single point with electric field gradients (16 atoms, 192 k-points, spin-polarised): 58 s on 4 vCPUs (Intel Xeon).", "r²SCAN single point (16 atoms, 192 k-points, spin-polarised): 15 s on 16 vCPUs (Intel Xeon).", "Together these used 7.9 vCPU-minutes."]}}